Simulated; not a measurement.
{"material": "amorphous Si₅₅Al₄₅ oxynitride with 31% N", "nominal_atomic_percent": {"Al": 17.74, "N": 18.78, "O": 41.8, "Si": 21.68}, "how_its_cells_were_made": "The learned potential PET-MAD-S 1.6 cooled 6 melts of about 99 atoms (starting temperature 3900 to 4300 K) at 85 to 95 K/ps, with its pressure corrected to DFT's, to 45% of their starting temperature, and then to 300 K in a few ps. VASP, in r²SCAN+rVV10 without spin, then relaxed each glass's atoms and volume at 0 K. Springs kept the hot anions from pairing. So fast a quench leaves more disorder than a real glass has, and the composition may really crystallise or unmix.", "cells": 6, "density": {"method": "The volume that VASP's r²SCAN+rVV10 gave after the learned potential's quench.", "known_error": "It was 4% from the measured density (root mean square) in 45 oxide glasses and dense films.", "g_per_cm3": 2.92}, "thermal_conductivity": {"method": "Calculated by the harmonic theory of Allen and Feldman, in r²SCAN+rVV10 without spin, by our plane-wave PAW DFT code. That relaxed each cell's atoms again at its volume, to 0.003 eV/Å, and found its force constants by perturbation theory, at 500 eV and Γ. They were interpolated to 4×4×4 wavevectors, with the long-ranged forces of the Born charges. A mode's diffusivity sums its couplings to the others by the heat flux, and we gave that sum's delta function a Gaussian's standard deviation of 1.6 to 1.7 meV, which is four spacings of the lower half of the modes. The modes have Bose–Einstein statistics, and the structure is frozen at every temperature. Anharmonicity, the long free paths of sound waves, any electrons' heat and a film's interfaces are left out.", "known_error": "It usually reads low, and it failed its check on films. For about 55 bulk oxide glasses at room temperature, it gave a median 0.8 of the measured value, and 0.65 to 1.1 for eight in ten. About a quarter of those were measured as diffusivities, which we multiplied by our own heat capacities. For 19 oxide and nitride films the median was 0.8 too, but that range was 0.5 to 1.6, and it predicted the changes between one laboratory's films no better than assuming none. In–Zn and In–Ga–Zn oxides read 0.45 to 0.75, and no oxide of Hf or Zr could be checked. Other temperatures are nearly unchecked, and the cold values can be much lower still, as Si₃N₄'s was at 100 K.", "numerical_tests": "In tests on three to fourteen oxide cells each, other k-points, a higher cutoff or HSE06 moved the value at 300 K by under 2%. Twice the atoms moved Al₂O₃'s by 2%, and SiO₂'s by −1 ± 8%. VASP's force constants, with our own sum, agreed within 3% in two cells.", "cautions": ["Some of these results are doubtful; see the notes after them."], "at_300_k_w_per_m_k": 1.23, "its_standard_error_over_the_cells": 0.04, "by_cell_at_300_k_w_per_m_k": {"1": 1.04, "2": 1.31, "3": 1.21, "4": 1.27, "5": 1.25, "6": 1.3}, "thermal_diffusivity_at_300_k_mm2_per_s": 0.568, "by_temperature_w_per_m_k": {"100 K": 0.488, "150 K": 0.759, "200 K": 0.964, "250 K": 1.12, "300 K": 1.23, "400 K": 1.38, "500 K": 1.47, "600 K": 1.53}, "notes_on_the_results": {"cautions": ["In cells 5 and 6, halving or doubling the Gaussian changes the value at 100 K by 11 to 13%."]}}, "minimum_thermal_conductivity": {"method": "Cahill and Pohl's formula, for comparison, with the speeds of sound from Voigt's averages of VASP's r²SCAN+rVV10 elastic constants. For those a learned potential proposed how the ions follow a strain.", "known_error": "For about 75 oxides and nitrides, the value at 300 K was a median 1.0 times the measured one, and 0.7 to 1.6 for eight in ten. Such cells' Young's moduli average about a fifth under the measured ones, so the speeds are probably a tenth low.", "longitudinal_and_transverse_speeds_km_per_s": [8.1, 4.64], "at_300_k_w_per_m_k": 1.4, "at_high_temperature_w_per_m_k": 1.9}, "thermodynamics": {"method": "Our harmonic sums over the same r²SCAN+rVV10 modes of our DFT code, at constant volume.", "known_error": "They weren't checked against measurements. They leave out anharmonicity, expansion, the glass transition and the configurational entropy.", "heat_capacity_j_per_g_k": {"100 K": 0.213, "150 K": 0.375, "200 K": 0.519, "250 K": 0.641, "300 K": 0.742, "400 K": 0.889, "500 K": 0.985, "600 K": 1.05}, "vibrational_entropy_at_300_k_j_per_k_and_mole_of_atoms": 12.3, "zero_point_energy_mev_per_atom": 101.0}, "vibrations": {"method": "Our sums over the same harmonic r²SCAN+rVV10 modes and Allen–Feldman diffusivities of our DFT code, with the cells pooled. A participation ratio is 1 where all atoms share a mode's energy equally.", "known_error": "They weren't checked against measurements. In four cells of various glasses, VASP's wavenumbers agreed within about 5 cm⁻¹ (root mean square). So small a cell describes the lowest band poorly, and overstates a localised mode's participation ratio.", "columns": ["per cent of the modes", "their mean diffusivity in mm²/s", "per cent of the conductivity at 300 K", "their mean participation ratio at Γ", "per cent of the infrared intensity at Γ, by the Born charges of every cell"], "by_wavenumber_per_cm": {"0 to 100": [2.3, 1.395, 9.1, 0.3, 0.2], "100 to 200": [9.9, 0.8, 22.2, 0.47, 1.0], "200 to 300": [13.4, 0.662, 23.0, 0.47, 2.7], "300 to 400": [13.8, 0.58, 18.7, 0.48, 5.4], "400 to 500": [11.8, 0.474, 11.4, 0.47, 9.3], "500 to 600": [9.3, 0.41, 6.5, 0.41, 8.4], "600 to 700": [8.8, 0.317, 3.9, 0.37, 9.7], "700 to 800": [8.2, 0.247, 2.2, 0.28, 13.9], "800 to 900": [6.6, 0.216, 1.2, 0.2, 16.7], "900 to 1000": [5.9, 0.199, 0.8, 0.15, 13.3], "1000 to 1100": [6.2, 0.219, 0.7, 0.14, 12.1], "1100 to 1200": [3.2, 0.236, 0.3, 0.09, 6.4], "1200 to 1300": [0.6, 0.112, 0.0, 0.03, 0.9]}}, "dielectric_response": {"method": "Perturbation theory in r²SCAN+rVV10 by our DFT code, on a shifted 2×2×2 mesh, with the ions' part from the harmonic modes at Γ. One soft mode can dominate that part in a cell, so these are medians over every cell.", "known_error": "These weren't themselves checked against measurements. In 356 oxide cells both constants were a median 2% above those of a method in VASP, whose static constant erred by about 25% against measured oxides. That one was 1.6 to 1.8 times too high for five of nine films with much La or Zr, and only 0.4 to 0.6 of the four highest measured constants, those of Nb₂O₅, SrTa₂O₆, LaLuO₃ and a bismuth borate.", "electronic_dielectric_constant": 3.09, "static_dielectric_constant": 7.64, "mean_born_charges_e": {"Al": 2.8, "N": -2.19, "O": -1.88, "Si": 3.23}}, "run_times": ["r²SCAN+rVV10 relaxation, perturbation theory with a field and Allen–Feldman sums in our DFT code, 6 runs (99 to 101 atoms): 348 to 408 s each on 16 vCPUs (AMD EPYC)."]}